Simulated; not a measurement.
{"formula": "Sr3O2I2", "space_group": "C2/m", "property": "orbital make-up of the electronic states", "method": {"name": "r²SCAN+rVV10, with Löwdin's projections of the states", "program": "our DFT code", "known_error": "In our tests on 61 crystals, our DFT code and VASP agreed within 0.05 eV on a centre and 1 point on a share nine times in ten, but another choice of orbitals often changes a share by 10 to 60% of itself, and typically moves a centre by 0.1 eV, or by 0.3 for an early metal's d and 0.7 for a metal's p."}, "notes": ["Our DFT code projects the states on free atoms' orbitals, made orthogonal by Löwdin's method, and our own script averages over energy, so counts and shares are approximate.", "A shell's centre is the mean energy of the middle 80% of its filled states, over all its element's atoms, and its marks are the means around their 10% and 90% points. Its count includes its share of the bonds, so a formally empty shell has one too.", "What a shell has below the lowest energy that is counted, as in the 2s bands of N, O and F, is left out, so its count can be short.", "Energies are from the valence-band top, and states are counted down to −12 eV. A shell may have gaps between its marks, so its centre is a mean and needn't be a level. Weight in a distant band can pull a mark far out, and the centre too.", "The shares of the highest filled and the lowest empty state are means over any states that are degenerate with them. Those within 0.3 eV can differ, since a flatter band nearby can outweigh that state.", "The rest of the states lies in shells that aren't named, such as most elements' outer s, or in no orbital, as between the atoms. At the lowest empty state it is so large that the named shells are a poor description. Most metals' empty p shells aren't projected on, so their neighbours' counts and shares take in part of that weight.", "The empty d shell of Sr is projected on for the shares, and not for the counts.", "The d shell of Sr is wide enough to take in part of the neighbours' states, so its weight in the filled states can be too high.", "These states are calculated without spin–orbit coupling, which would split I 5p.", "The remaining notes are on the crystal's structure and ground state.", "The gap in r²SCAN+rVV10 is typically 20 to 30% too narrow, by our tests."], "structure": {"cell": {"a": 13.587, "b": 4.154, "c": 8.41, "beta": 124.62}, "sites": [["Sr", "2a", 0, 0, 0], ["Sr", "4i", 0.1991, 0, 0.7935], ["O", "4i", 0.1949, 0, 0.0732], ["I", "4i", 0.4224, 0, 0.6408]], "relaxed_in": "r²SCAN+rVV10", "starting_structure": "a calculated one from the Alexandria database"}, "values": {"filled_shells": {"O 2p": {"electrons_per_atom": 5.4, "centre_eV": -0.7, "lower_mark_eV": -1.3, "upper_mark_eV": -0.2}, "I 5p": {"electrons_per_atom": 5.7, "centre_eV": -2.17, "lower_mark_eV": -3.0, "upper_mark_eV": -1.2}}, "shares_within_0.3_eV_of_the_valence_band_top_percent": {"O 2p": 86, "Sr 4d": 6, "I 5p": 3, "the rest": 4}, "shares_within_0.3_eV_of_the_conduction_band_bottom_percent": {"Sr 4d": 68, "I 5p": 7, "O 2p": 1, "the rest": 24}, "shares_of_the_highest_filled_state_percent": {"O 2p": 91, "Sr 4d": 3, "I 5p": 1, "the rest": 5}, "shares_of_the_lowest_empty_state_percent": {"Sr 4d": 37, "I 5p": 5, "the rest": 58}}, "ground_state": {"method": "r²SCAN+rVV10", "program": "our DFT code", "energy_above_hull_meV_per_atom": 48, "magnetic_order": "none"}, "run_times": {"this_property": ["Our DFT code, r²SCAN+rVV10 single point with density of states, 2 runs (7 atoms, 7×7×7 k-mesh, 15×15×15 k-mesh for the density of states): 57 to 80 s each on 16 vCPUs (Intel Xeon).", "Of these, the runs added for the analysis of the shells (methods run: r²SCAN+rVV10) used 15 vCPU-minutes.", "Of these, the runs added for the analysis of the band edges (methods run: r²SCAN+rVV10) used 21 vCPU-minutes.", "A calculation may also rest on runs that weren't added for it."]}}